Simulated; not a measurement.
{"formula": "SrHfO3", "space_group": "I4/mcm", "property": "dielectric response", "method": {"name": "r²SCAN perturbation theory, at 0 K", "program": "dft", "known_error": "In our tests against measurements, in r²SCAN, electronic permittivities under 5, in transition metals' compounds, were typically 10% off (4 crystals)."}, "notes": ["The indices and the reflectance, at normal incidence, hold well below the gap and above the vibrations, and the polarisability is by Clausius and Mossotti's relation. A single permittivity is a mean over directions, and the single index and the reflectance follow from the mean electronic permittivity. The principal indices are listed lowest first, and the birefringence is their spread.", "Tensors have x along a and y in the plane of a and b, and a Born tensor is that of the atom at its site's listed position, with a row for each direction of the field. An element's sites are numbered in the structure's order.", "The listed frequencies are harmonic, at Γ and transverse, with each degenerate set given once, and a negative one is imaginary. Stability away from Γ wasn't calculated.", "The values leave out spin–orbit coupling.", "The remaining notes are on the crystal's structure and ground state.", "A real form can lie above another if it is made at high pressure or temperature. DFT can also misrank two forms, as r²SCAN puts rutile above anatase, and hcp Co above bcc.", "The gap in r²SCAN is typically 20 to 30% too narrow, by our tests.", "With spin–orbit coupling a gap in r²SCAN is usually too narrow, so it needn't be nearer the real one than the gap without."], "caution": "The crystal's structure or ground state is in some doubt; see the notes after the results.", "structure": {"cell": {"a": 5.743, "c": 8.294}, "sites": [["Sr", "4b", 0, 0.5, 0.25], ["Hf", "4c", 0, 0, 0], ["O", "4a", 0, 0, 0.25], ["O", "8h", 0.1959, 0.6959, 0]], "relaxed_in": "r²SCAN", "starting_structure": "a calculated one from the Materials Project"}, "values": {"static_permittivity": null, "electronic_permittivity": 4.09, "ionic_permittivity": null, "refractive_index": 2.02, "principal_refractive_indices": [2.012, 2.012, 2.04], "birefringence": 0.027, "reflectance_below_the_gap": 0.114, "electronic_polarisability_Å3_per_formula_unit": 8.28, "static_permittivity_tensor": null, "electronic_permittivity_tensor": [[4.05, 0, 0], [0, 4.05, 0], [0, 0, 4.16]], "born_charges_e": [{"site": "Sr", "mean": 2.5, "tensor": [[2.41, 0, 0], [0, 2.41, 0], [0, 0, 2.69]]}, {"site": "Hf", "mean": 5.63, "tensor": [[5.61, -0.35, 0], [0.35, 5.61, 0], [0, 0, 5.66]]}, {"site": "O1", "mean": -2.7, "tensor": [[-1.81, 0, 0], [0, -1.81, 0], [0, 0, -4.49]]}, {"site": "O2", "mean": -2.71, "tensor": [[-3.11, 1.26, 0], [1.26, -3.11, 0], [0, 0, -1.93]]}], "infrared_active_frequencies_cm-1": [106, 146, 185, 213, 223, 261, 536, 563], "permittivity_that_each_adds": null, "other_optical_frequencies_cm-1": [-75, 132, 140, 229, 251, 257, 396, 420, 598, 604, 830], "highest_polar_longitudinal_frequency_cm-1": 735}, "ground_state": {"method": "r²SCAN", "program": "dft", "energy_above_hull_meV_per_atom": 7, "magnetic_order": "none"}, "notes_on_the_results": {"notes": ["The static permittivity is too unsure to count as a result. A vibration at Γ is imaginary, at 75i cm⁻¹, so in r²SCAN the crystal would distort, unless zero-point motion or heat holds it. The ions' response holds only at a minimum. Moving the atoms along the vibration at 75i cm⁻¹ would lower the space group to C2/c or C2/m, or further, depending on how its components are combined. As calculated, the static permittivity would be 38.6 in the plane of a and b and 26.1 along c, with a mean of 34.4.", "The lowest optical vibration's kinetic energy is 88% O and 12% Sr, and the highest one's 100% O.", "By site, the lowest vibration's kinetic energy is 52% O1, 36% O2 and 12% Sr.", "The structure's symmetry forbids piezoelectricity.", "The remaining notes are on the crystal's structure and ground state.", "The crystal lies 7 meV per atom above another structure of this formula, one from the Materials Project in space group Pnma."]}, "run_times": {"this_property": ["r²SCAN DFPT Γ-point phonons, permittivity and Born charges with their ground state (10 atoms, 75 k-points, 144-point k-mesh for the field's response in a reduced basis): 2.0 min on 16 vCPUs (AMD EPYC)."]}}